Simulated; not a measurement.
{"series": "Exchange of hydroxide, oxide or water for L, with a charge of 0, to give B(III) with 1 × L, at a net charge of −1", "what_changes": "the ligand L", "about": "These values are gathered from the members' own records, and the series may have further members that aren't given here. A pair of members is compared in the methods that have both. The methods disagree on it if two put it in opposite orders, each by more than any stated margin, and it's otherwise too close to tell if one is within that margin. Signs are counted likewise. A percentage is null where the mean size is within the margin. Agreement between methods doesn't show that they're right.", "quantities": [{"quantity": "log₁₀ K of exchange, with 12 outer waters", "methods_and_checks": ["Single points in def2-TZVPD and SMD water, with any CCSD(T) in a local approximation (DLPNO) and near its basis limit, on B3LYP-D4's structures and vibrations of the lowest forms that a learned potential proposed, at 25 °C. Any CCSD(T) has ωB97M-V's outer waters. All methods share their arrangements, which scatter by about 6 kJ/mol a solute, so small differences between members may be chance. We found too few measured constants of this sort to check it. As a rough guide, this is the check of our binding constants. Against 553 binding constants that were measured, or follow from measured constants, ωB97M-V's values with 12 outer waters were 2.5 powers of ten off on average (50% of their mean size), with a mean error of +1.8."], "members": [{"member": "L-tartrate, as C₄H₆O₆", "note": "[B(OH)₄]⁻ + C₄H₆O₆ ⇌ [B(C₄H₄O₆)(OH)₂]⁻ + 2 H₂O.", "ωB97M-V": 7.7, "PBE0-D3(BJ)": 8.0, "r²SCAN-D4": 6.3, "CCSD(T)": 8.3}, {"member": "acetate, as C₂H₄O₂", "note": "[B(OH)₄]⁻ + C₂H₄O₂ ⇌ [B(C₂H₃O₂)(OH)₃]⁻ + H₂O.", "ωB97M-V": 2.1, "PBE0-D3(BJ)": 0.7, "r²SCAN-D4": 1.0, "CCSD(T)": 2.3}, {"member": "catecholate, as C₆H₆O₂", "note": "[B(OH)₄]⁻ + C₆H₆O₂ ⇌ [B(C₆H₄O₂)(OH)₂]⁻ + 2 H₂O.", "ωB97M-V": 4.4, "PBE0-D3(BJ)": 5.9, "r²SCAN-D4": 4.6, "CCSD(T)": 5.2}, {"member": "citrate, as C₆H₈O₇", "note": "[B(OH)₄]⁻ + C₆H₈O₇ ⇌ [B(C₆H₅O₇)(OH)]⁻ + 3 H₂O.", "ωB97M-V": 6.0, "PBE0-D3(BJ)": 8.1, "r²SCAN-D4": 5.1, "CCSD(T)": 7.1}, {"member": "fluoride, as HF", "note": "[B(OH)₄]⁻ + HF ⇌ [BF(OH)₃]⁻ + H₂O.", "ωB97M-V": 5.6, "PBE0-D3(BJ)": 4.8, "r²SCAN-D4": 4.5, "CCSD(T)": 5.3}, {"member": "glycinate, as C₂H₅NO₂", "note": "[B(OH)₄]⁻ + C₂H₅NO₂ ⇌ [B(C₂H₄NO₂)(OH)₃]⁻ + H₂O.", "ωB97M-V": -2.4, "PBE0-D3(BJ)": -2.5, "r²SCAN-D4": -3.7, "CCSD(T)": -2.0}, {"member": "malonate, as C₃H₄O₄", "note": "[B(OH)₄]⁻ + C₃H₄O₄ ⇌ [B(C₃H₂O₄)(OH)₂]⁻ + 2 H₂O.", "ωB97M-V": 7.6, "PBE0-D3(BJ)": 7.2, "r²SCAN-D4": 6.1, "CCSD(T)": 8.0}, {"member": "oxalate, as C₂H₂O₄", "note": "[B(OH)₄]⁻ + C₂H₂O₄ ⇌ [B(C₂O₄)(OH)₂]⁻ + 2 H₂O.", "ωB97M-V": 8.1, "PBE0-D3(BJ)": 8.0, "r²SCAN-D4": 6.4, "CCSD(T)": 8.7}, {"member": "peroxide, as H₂O₂", "note": "[B(OH)₄]⁻ + H₂O₂ ⇌ [B(HO₂)(OH)₃]⁻ + H₂O.", "ωB97M-V": 0.5, "PBE0-D3(BJ)": 0.4, "r²SCAN-D4": 0.2, "CCSD(T)": 0.8}, {"member": "phosphate, as H₃PO₄", "note": "[B(OH)₄]⁻ + H₃PO₄ ⇌ [B(HPO₄)(OH)₂]⁻ + 2 H₂O.", "ωB97M-V": 5.6, "PBE0-D3(BJ)": 5.6, "r²SCAN-D4": 3.7, "CCSD(T)": 6.5}, {"member": "silicate, as H₄SiO₄", "note": "[B(OH)₄]⁻ + H₄SiO₄ ⇌ [B(H₃SiO₄)(OH)₃]⁻ + H₂O.", "ωB97M-V": 1.2, "PBE0-D3(BJ)": 1.1, "r²SCAN-D4": 0.3, "CCSD(T)": 1.3}], "agreement": {"margin": 0.5, "all methods": {"on_each_member's_sign": {"agree": 9, "disagree": 0, "too_close_to_tell": 2}, "on_each_pair's_order": {"agree": 40, "disagree": 4, "too_close_to_tell": 11}}, "PBE0-D3(BJ) against ωB97M-V": {"on_each_member's_sign": {"agree": 10, "disagree": 0, "too_close_to_tell": 1}, "on_each_pair's_order": {"agree": 42, "disagree": 2, "too_close_to_tell": 11}, "mean_difference": 0.0818, "mean_absolute_difference_as_percent_of_the_mean_size": 13.5, "mean_absolute_difference_in_changes_between_members_as_percent_of_their_mean_size": 26.5}, "r²SCAN-D4 against ωB97M-V": {"on_each_member's_sign": {"agree": 9, "disagree": 0, "too_close_to_tell": 2}, "on_each_pair's_order": {"agree": 45, "disagree": 1, "too_close_to_tell": 9}, "mean_difference": -1.08, "mean_absolute_difference_as_percent_of_the_mean_size": 24.0, "mean_absolute_difference_in_changes_between_members_as_percent_of_their_mean_size": 17.4}, "CCSD(T) against ωB97M-V": {"on_each_member's_sign": {"agree": 10, "disagree": 0, "too_close_to_tell": 1}, "on_each_pair's_order": {"agree": 47, "disagree": 0, "too_close_to_tell": 8}, "mean_difference": 0.464, "mean_absolute_difference_as_percent_of_the_mean_size": 11.1, "mean_absolute_difference_in_changes_between_members_as_percent_of_their_mean_size": 11.7}}}, {"quantity": "log₁₀ K of exchange, with no outer waters", "methods_and_checks": ["Single points in def2-TZVPD and SMD water, with any CCSD(T) in a local approximation (DLPNO) and near its basis limit, on B3LYP-D4's structures and vibrations of the lowest forms that a learned potential proposed, at 25 °C. Each species' form was chosen by ωB97M-V, allowing for outer waters, and so needn't be its lowest without them, or in another method. We found too few measured constants of this sort to check it. As a rough guide, this is the check of our binding constants. Against 553 binding constants that were measured, or follow from measured constants, ωB97M-V's values with no outer waters were 9.3 powers of ten off on average (185% of their mean size), with a mean error of +9.3."], "members": [{"member": "L-tartrate, as C₄H₆O₆", "note": "[B(OH)₄]⁻ + C₄H₆O₆ ⇌ [B(C₄H₄O₆)(OH)₂]⁻ + 2 H₂O.", "ωB97M-V": 10.8, "PBE0-D3(BJ)": 11.3, "r²SCAN-D4": 11.0, "LC-ωPBE-D3(BJ)": 11.4, "CCSD(T)": 11.4}, {"member": "acetate, as C₂H₄O₂", "note": "[B(OH)₄]⁻ + C₂H₄O₂ ⇌ [B(C₂H₃O₂)(OH)₃]⁻ + H₂O.", "ωB97M-V": 3.2, "PBE0-D3(BJ)": 2.9, "r²SCAN-D4": 3.3, "LC-ωPBE-D3(BJ)": 3.0, "CCSD(T)": 3.4}, {"member": "catecholate, as C₆H₆O₂", "note": "[B(OH)₄]⁻ + C₆H₆O₂ ⇌ [B(C₆H₄O₂)(OH)₂]⁻ + 2 H₂O.", "ωB97M-V": 6.9, "PBE0-D3(BJ)": 7.3, "r²SCAN-D4": 7.1, "LC-ωPBE-D3(BJ)": 7.5, "CCSD(T)": 7.8}, {"member": "citrate, as C₆H₈O₇", "note": "[B(OH)₄]⁻ + C₆H₈O₇ ⇌ [B(C₆H₅O₇)(OH)]⁻ + 3 H₂O.", "ωB97M-V": 15.1, "PBE0-D3(BJ)": 16.4, "r²SCAN-D4": 15.1, "LC-ωPBE-D3(BJ)": 17.0, "CCSD(T)": 16.2}, {"member": "fluoride, as HF", "note": "[B(OH)₄]⁻ + HF ⇌ [BF(OH)₃]⁻ + H₂O.", "ωB97M-V": 10.3, "PBE0-D3(BJ)": 10.1, "r²SCAN-D4": 10.6, "LC-ωPBE-D3(BJ)": 10.3, "CCSD(T)": 10.0}, {"member": "glycinate, as C₂H₅NO₂", "note": "[B(OH)₄]⁻ + C₂H₅NO₂ ⇌ [B(C₂H₄NO₂)(OH)₃]⁻ + H₂O.", "ωB97M-V": 0.4, "PBE0-D3(BJ)": 0.8, "r²SCAN-D4": 0.3, "LC-ωPBE-D3(BJ)": 0.4, "CCSD(T)": 0.8}, {"member": "malonate, as C₃H₄O₄", "note": "[B(OH)₄]⁻ + C₃H₄O₄ ⇌ [B(C₃H₂O₄)(OH)₂]⁻ + 2 H₂O.", "ωB97M-V": 11.7, "PBE0-D3(BJ)": 12.2, "r²SCAN-D4": 11.9, "LC-ωPBE-D3(BJ)": 12.4, "CCSD(T)": 12.1}, {"member": "oxalate, as C₂H₂O₄", "note": "[B(OH)₄]⁻ + C₂H₂O₄ ⇌ [B(C₂O₄)(OH)₂]⁻ + 2 H₂O.", "ωB97M-V": 15.4, "PBE0-D3(BJ)": 15.8, "r²SCAN-D4": 15.1, "LC-ωPBE-D3(BJ)": 16.1, "CCSD(T)": 16.0}, {"member": "peroxide, as H₂O₂", "note": "[B(OH)₄]⁻ + H₂O₂ ⇌ [B(HO₂)(OH)₃]⁻ + H₂O.", "ωB97M-V": 3.1, "PBE0-D3(BJ)": 2.9, "r²SCAN-D4": 3.8, "LC-ωPBE-D3(BJ)": 2.7, "CCSD(T)": 3.4}, {"member": "phosphate, as H₃PO₄", "note": "[B(OH)₄]⁻ + H₃PO₄ ⇌ [B(HPO₄)(OH)₂]⁻ + 2 H₂O.", "ωB97M-V": 12.2, "PBE0-D3(BJ)": 12.7, "r²SCAN-D4": 12.4, "LC-ωPBE-D3(BJ)": 12.2, "CCSD(T)": 13.1}, {"member": "silicate, as H₄SiO₄", "note": "[B(OH)₄]⁻ + H₄SiO₄ ⇌ [B(H₃SiO₄)(OH)₃]⁻ + H₂O.", "ωB97M-V": 2.1, "PBE0-D3(BJ)": 2.1, "r²SCAN-D4": 2.4, "LC-ωPBE-D3(BJ)": 2.0, "CCSD(T)": 2.2}], "agreement": {"margin": 0.5, "all methods": {"on_each_member's_sign": {"agree": 10, "disagree": 0, "too_close_to_tell": 1}, "on_each_pair's_order": {"agree": 51, "disagree": 0, "too_close_to_tell": 4}}, "PBE0-D3(BJ) against ωB97M-V": {"on_each_member's_sign": {"agree": 10, "disagree": 0, "too_close_to_tell": 1}, "on_each_pair's_order": {"agree": 51, "disagree": 0, "too_close_to_tell": 4}, "mean_difference": 0.3, "mean_absolute_difference_as_percent_of_the_mean_size": 5.2, "mean_absolute_difference_in_changes_between_members_as_percent_of_their_mean_size": 7.9}, "r²SCAN-D4 against ωB97M-V": {"on_each_member's_sign": {"agree": 10, "disagree": 0, "too_close_to_tell": 1}, "on_each_pair's_order": {"agree": 51, "disagree": 0, "too_close_to_tell": 4}, "mean_difference": 0.164, "mean_absolute_difference_as_percent_of_the_mean_size": 2.9, "mean_absolute_difference_in_changes_between_members_as_percent_of_their_mean_size": 4.4}, "LC-ωPBE-D3(BJ) against ωB97M-V": {"on_each_member's_sign": {"agree": 10, "disagree": 0, "too_close_to_tell": 1}, "on_each_pair's_order": {"agree": 51, "disagree": 0, "too_close_to_tell": 4}, "mean_difference": 0.345, "mean_absolute_difference_as_percent_of_the_mean_size": 5.7, "mean_absolute_difference_in_changes_between_members_as_percent_of_their_mean_size": 11.0}, "CCSD(T) against ωB97M-V": {"on_each_member's_sign": {"agree": 10, "disagree": 0, "too_close_to_tell": 1}, "on_each_pair's_order": {"agree": 51, "disagree": 0, "too_close_to_tell": 4}, "mean_difference": 0.473, "mean_absolute_difference_as_percent_of_the_mean_size": 6.4, "mean_absolute_difference_in_changes_between_members_as_percent_of_their_mean_size": 7.5}}}, {"quantity": "the product's shortest bond from the centre to that ligand, in Å", "methods_and_checks": ["B3LYP-D4 in C-PCM water, with no outer waters. Each species' form was chosen by ωB97M-V, allowing for outer waters, and so needn't be its lowest without them, or in another method."], "members": [{"member": "L-tartrate, as C₄H₆O₆", "note": "In [B(C₄H₄O₆)(OH)₂]⁻.", "B3LYP-D4": 1.502}, {"member": "acetate, as C₂H₄O₂", "note": "In [B(C₂H₃O₂)(OH)₃]⁻.", "B3LYP-D4": 1.585}, {"member": "catecholate, as C₆H₆O₂", "note": "In [B(C₆H₄O₂)(OH)₂]⁻.", "B3LYP-D4": 1.516}, {"member": "citrate, as C₆H₈O₇", "note": "In [B(C₆H₅O₇)(OH)]⁻.", "B3LYP-D4": 1.47}, {"member": "fluoride, as HF", "note": "In [BF(OH)₃]⁻.", "B3LYP-D4": 1.479}, {"member": "glycinate, as C₂H₅NO₂", "note": "In [B(C₂H₄NO₂)(OH)₃]⁻.", "B3LYP-D4": 1.688}, {"member": "malonate, as C₃H₄O₄", "note": "In [B(C₃H₂O₄)(OH)₂]⁻.", "B3LYP-D4": 1.517}, {"member": "oxalate, as C₂H₂O₄", "note": "In [B(C₂O₄)(OH)₂]⁻.", "B3LYP-D4": 1.544}, {"member": "peroxide, as H₂O₂", "note": "In [B(HO₂)(OH)₃]⁻.", "B3LYP-D4": 1.526}, {"member": "phosphate, as H₃PO₄", "note": "In [B(HPO₄)(OH)₂]⁻.", "B3LYP-D4": 1.391}, {"member": "silicate, as H₄SiO₄", "note": "In [B(H₃SiO₄)(OH)₃]⁻.", "B3LYP-D4": 1.488}]}]}